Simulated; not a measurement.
{"formula": "Sc2RhZn", "space_group": "P4/mmm", "property": "relaxed structure and formation energy", "method": {"name": "r²SCAN", "program": "dft", "known_error": "On alloys and other crystals with few anions or none in our tests, it missed measured formation enthalpies by 0.05 eV per atom and volumes by 1.5% on average. Its competing phases and elements may have used any of our builds. Put on one zero, their energies agreed within 0.13 meV per atom in nine of ten, but about one magnetic run in fifty ended in another state."}, "notes": ["A learned potential took the relaxation's first steps, and DFT finished it. No distortion of lower symmetry was looked for, except any that an order of spins or orbitals brings, so the crystal may be unstable against one.", "The hull is built from a list of measured and predicted phases of these elements, in the same method. Most of those were relaxed by a learned potential and then loosely by DFT, which in a few left the potential's cell as it was.", "In our tests the cohesive energies of 22 transition metals missed by 0.4 eV per atom on average, and a compound carries its elements' errors in proportion.", "The states at the Fermi level are averaged over about 0.1 eV.", "The formation energy is relative to hcp Sc (ferromagnetic in r²SCAN, unlike the real metal; the moments lower that metal by about 40 meV per Sc atom), fcc Rh and hcp Zn."], "values": {"formation_energy_eV_per_atom": -0.729, "energy_above_hull_meV_per_atom": 12, "cohesive_energy_eV_per_atom": 4.47, "band_gap_eV": 0.0, "states_at_fermi_level_per_eV_per_atom": 0.52, "unenhanced_sommerfeld_coefficient_mJ_per_K2_per_mol_of_atoms": 1.23, "density_g_per_cm3": 6.12, "volume_Å3_per_atom": 17.52, "magnetic_order": "none", "dimensions_of_bonding": 3, "is_polar": false, "nearest_neighbours_Å": {"Sc–Rh": 2.79, "Sc–Zn": 2.88}, "neighbours": {"Sc": "4 Rh at 2.79 Å, 4 Zn at 2.88 Å and 6 Sc (1 at 3.20, 4 at 3.23 and 1 at 3.50 Å)", "Rh": "8 Sc at 2.79 Å and 4 Rh at 3.23 Å", "Zn": "8 Sc at 2.88 Å and 4 Zn at 3.23 Å"}, "shortest_distances_of_other_pairs_Å": {"Rh–Zn": 3.35}, "lowest_mixture_of_other_formulas": [{"formula": "Sc6RhZn5", "space_group": "Cmmm", "share_of_atoms": 0.6, "formation_energy_eV_per_atom": -0.519, "structure_is_from": "Alexandria"}, {"formula": "ScRh", "space_group": "Pm-3m", "share_of_atoms": 0.4, "formation_energy_eV_per_atom": -1.075, "structure_is_from": "the Materials Project"}], "energy_above_that_mixture_meV_per_atom": 12}, "structure": {"cell": {"a": 3.233, "c": 6.705}, "sites": [["Sc", "2g", 0, 0, 0.2389], ["Rh", "1c", 0.5, 0.5, 0], ["Zn", "1d", 0.5, 0.5, 0.5]], "relaxed_in": "r²SCAN", "before_relaxation": {"source": "a calculated one from the Alexandria database", "space_group": "P4/mmm", "cell": {"a": 3.28, "c": 6.648}, "sites": [["Sc", "2g", 0, 0, 0.2363], ["Rh", "1c", 0.5, 0.5, 0], ["Zn", "1d", 0.5, 0.5, 0.5]]}}, "notes_on_the_results": {"notes": ["Another structure of this formula, one built by analogy with a form of Sc₂RhCu, in space group Pmma, lies 2 meV per atom below the crystal, which counts as a tie, and has nearly the same volume.", "No lower state came from starting with parallel or opposed spins."]}, "run_times": {"relaxation_and_ground_state": ["The learned potential PET-MAD, first guess at the structure, which DFT may not use (4 atoms): 15 s on 4 vCPUs (AMD EPYC).", "r²SCAN single point, 11 runs: from 5 s (4 atoms, 486 k-points, light settings) to 28 s (8 atoms, 216 k-points, spin-polarised, light settings) on 4 vCPUs (Intel Xeon), summing to 2.2 min.", "r²SCAN relaxation (4 atoms, 512 k-points, 4 steps): 9 s on 4 vCPUs (Intel Xeon).", "r²SCAN relaxation (4 atoms, 3,072 k-points, 5 steps): 10 s on 16 vCPUs (Intel Xeon).", "r²SCAN single point with band energies (4 atoms, 576 k-points, bands at 269 k-points): 12 s on 4 vCPUs (Intel Xeon).", "Together these used 14 vCPU-minutes."]}}